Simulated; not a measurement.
{"material": "amorphous SiO₂/largely crystalline HfO₂ with an oxide layer of 75% La and 25% Rb", "family": "dipole layers between amorphous silica and largely crystalline hafnia", "design": {"dopant": "Rb", "codopant": "La", "share": 75}, "added_cations_1e14_per_cm2": {"La": 5.44, "Rb": 1.81}, "method": "Learned potentials made this structure. NEP89 quenched the two films, and PET-MAD relaxed them, and then, with every mass set to 25 u, melted the middle of the stack at 5000 K, held it at 3200 K for 4.5 ps, cooled it to 1400 K in 9 ps and then to 100 K, and relaxed it. r²SCAN at 500 eV (PAW, Γ point, dipole correction) then relaxed it for up to 12 steps, towards 0.12 eV/Å. Atoms tagged 0 stayed where the potentials put them, and those tagged 2 moved as one body. The undoped stacks' and crystalline oxides' values were calculated beforehand in the DFT code, with the same PAW files. A threshold shift is the vacuum step of a blank, which is the same stack with a layer of HfO₂, less this stack's.", "check_against_measurements": "This method missed its check: for six elements, differences between mean shifts were 0.32 V off, where 0.25 was allowed and predicting no change gives 0.44. That supports a large change's direction, and not its size. The other quantities are unchecked. No measured shift was compared for Rb.", "limits": "There is no silicon channel, gate metal or fixed charge, and the layer was put at the interface by hand. The potentials have no explicit long-range electrostatics. PET-MAD's energies favour large dipoles more than r²SCAN's do, so it probably exaggerates differences between layers. The slab's free faces can set its gap. The melt's height is fixed by an assumed volume for each oxide, which the added thickness mostly repeats.", "note": "This is one small glass. Its step scatters from glass to glass by 0.6 to 1.2 V, depending on the layer, so only the mean of many is a prediction. A state's shares are as the DFT code divides it among the atoms, and another division would give other shares.", "zero_of_the_shifts": "The blank only adds HfO₂ to HfO₂, which should shift nothing, yet its vacuum step lies 0.26 ± 0.05 V from that of the stack with no layer, for an unknown cause. So the zero of these shifts is unsure by about that much, and those from the blank were mostly more negative than the measured ones.", "threshold_shift_of_all_cells_V": {"mean": -1.153, "standard_error": 0.085, "cells": 126, "mean_from_the_stack_with_no_layer": -0.885}, "r2SCAN": {"vacuum_step_hafnia_less_silica_eV": -0.047, "slab_gap_eV": 3.463, "highest_filled_state_shares": {"O": 0.94, "Si": 0.01, "Hf": 0.02, "La": 0.02, "Rb": 0.0}, "lowest_empty_state_shares": {"O": 0.73, "Si": 0.25, "Hf": 0.0, "La": 0.01, "Rb": 0.02}, "threshold_shift_V": -1.571, "largest_force_left_eV_per_angstrom": 0.07, "dopants": {"La": {"effective_coordination_number": 5.7, "oxygen_bond_angstrom": 2.437, "share_of_its_oxygens_on_Si": 0.33, "share_of_its_oxygens_on_Hf": 0.71}, "Rb": {"effective_coordination_number": 6.52, "oxygen_bond_angstrom": 3.086, "share_of_its_oxygens_on_Si": 0.8, "share_of_its_oxygens_on_Hf": 0.4}}, "Si_O_Si_bridges": 43, "oxygens_on_one_Si": 10, "O_O_bonds": 0}, "structure_from_the_learned_potentials": {"cell_angstrom": [10.5, 10.5, 29.0], "elements": "O O O O Si O Si O O O O O Si O O Si Si Si O Si Si O O O Si O Si O O Si O O O Si O O O O O Si Si O O Si O O O O O Si Si O O O O O O Si Si O Si O O O Si Si O O Si O O Si O O Hf Hf O O O O O O O O O Hf Hf O Hf O Hf Hf Hf Hf O O Hf O Hf O O O O O O O O Hf Hf O Hf Hf Hf O O O Hf O O O O O O Hf O Hf O O O O O O Hf Hf O O O Hf O O O O Hf Hf La Rb Rb La O La O O O O O O La La O O O La", "tags": "101100001101111010111001000011101101111100010001011101000000111001010010112112121122211212111222212212111212222211222221211211111212212111122212111111111111111111", "positions_angstrom": [[3.169, 8.216, 9.945], [8.443, 6.073, 7.632], [8.805, 5.96, 13.157], [8.965, 1.643, 15.076], [9.724, 2.888, 8.113], [2.887, 0.908, 7.818], [4.263, 3.494, 6.785], [10.034, 6.24, 5.622], [0.747, 9.28, 9.935], [2.502, 9.982, 11.791], [4.219, 4.968, 6.119], [8.892, 6.051, 10.437], [3.743, 1.728, 8.9], [4.59, 6.139, 10.686], [2.83, 5.608, 12.615], [7.697, 0.242, 5.643], [3.52, 0.782, 11.646], [8.454, 5.959, 5.999], [6.946, 1.836, 10.823], [4.46, 5.952, 12.377], [9.412, 5.896, 14.754], [3.634, 6.554, 7.98], [2.22, 6.694, 5.816], [3.514, 1.519, 13.02], [1.938, 1.7, 6.731], [7.77, 4.581, 5.408], [6.352, 8.117, 5.902], [4.83, 7.526, 5.758], [7.51, 4.14, 9.361], [6.052, 0.61, 10.235], [8.707, 3.663, 11.618], [3.028, 2.708, 6.029], [8.917, 8.765, 8.78], [8.681, 5.265, 9.007], [8.655, 2.882, 6.926], [9.13, 2.071, 9.417], [10.268, 9.861, 14.539], [4.844, 7.324, 13.156], [3.062, 1.667, 10.364], [8.042, 2.909, 10.325], [7.491, 9.409, 8.286], [9.236, 10.458, 5.199], [0.541, 7.594, 7.717], [1.961, 8.767, 10.87], [6.641, 9.567, 5.17], [3.904, 3.24, 8.378], [10.012, 4.357, 8.748], [6.905, 9.844, 9.74], [6.643, 8.289, 7.485], [3.468, 6.634, 9.594], [9.267, 5.194, 11.81], [8.489, 9.921, 16.42], [7.672, 0.173, 7.277], [1.336, 7.602, 11.815], [0.144, 10.117, 7.484], [0.609, 8.67, 5.315], [5.844, 3.1, 6.614], [0.024, 8.908, 8.565], [0.727, 7.261, 6.116], [7.322, 1.73, 5.091], [1.645, 5.999, 11.608], [5.199, 4.753, 13.125], [2.112, 5.83, 10.053], [1.306, 0.767, 5.559], [0.179, 10.134, 5.854], [9.657, 0.312, 15.686], [0.671, 2.4, 7.532], [0.381, 5.056, 11.916], [3.73, 6.478, 6.383], [7.495, 7.1, 5.356], [5.224, 1.098, 8.95], [7.357, 3.101, 5.997], [7.746, 5.462, 19.956], [1.624, 1.576, 19.213], [7.395, 7.065, 23.481], [0.913, 3.507, 19.571], [7.739, 8.51, 19.747], [8.542, 1.815, 23.909], [1.979, 8.753, 20.28], [8.869, 3.566, 22.096], [3.491, 2.997, 18.061], [0.545, 7.343, 18.227], [3.292, 5.311, 23.907], [0.895, 3.562, 21.903], [0.856, 8.814, 23.862], [5.237, 1.931, 18.313], [2.383, 1.344, 16.811], [8.544, 8.813, 23.909], [7.83, 3.375, 19.854], [6.143, 3.567, 21.897], [8.241, 3.189, 16.118], [6.604, 10.496, 16.176], [1.66, 6.831, 19.801], [7.395, 3.565, 23.483], [3.298, 8.818, 23.906], [6.102, 8.816, 23.85], [4.734, 8.817, 22.376], [5.607, 8.7, 15.923], [9.986, 8.815, 22.387], [3.297, 1.815, 23.905], [2.465, 10.425, 15.361], [3.614, 3.565, 22.088], [2.361, 2.802, 15.422], [3.227, 7.864, 15.981], [0.323, 6.671, 14.941], [3.618, 7.066, 22.096], [6.881, 1.868, 16.901], [4.734, 1.817, 22.376], [7.398, 0.064, 23.482], [0.853, 1.816, 23.864], [9.986, 1.816, 22.388], [2.148, 3.564, 23.486], [6.59, 10.086, 19.902], [5.975, 0.437, 14.348], [8.867, 7.068, 22.091], [6.098, 5.316, 23.853], [2.148, 7.065, 23.487], [6.144, 7.064, 21.895], [0.897, 7.068, 21.902], [0.355, 0.672, 16.75], [3.618, 0.068, 22.089], [4.931, 5.576, 20.333], [8.522, 3.801, 18.009], [2.152, 0.064, 23.488], [5.9, 3.748, 18.774], [4.316, 8.399, 17.608], [4.458, 1.188, 20.1], [9.692, 2.465, 20.183], [7.058, 1.534, 19.637], [0.85, 5.319, 23.854], [4.177, 5.019, 16.397], [8.54, 5.318, 23.906], [4.731, 5.314, 22.378], [4.169, 4.911, 18.544], [6.102, 1.818, 23.85], [5.028, 8.755, 20.229], [10.434, 5.389, 20.213], [6.392, 6.91, 19.87], [5.769, 10.131, 18.082], [8.87, 0.065, 22.097], [0.896, 0.064, 21.907], [6.145, 0.064, 21.896], [2.649, 0.075, 19.966], [9.982, 5.318, 22.382], [9.216, 6.061, 18.176], [0.667, 1.999, 13.288], [8.338, 8.956, 12.822], [5.858, 6.204, 15.339], [9.74, 4.344, 15.128], [4.828, 2.723, 14.621], [6.761, 4.032, 15.223], [3.244, 6.889, 18.486], [2.467, 4.86, 19.786], [4.466, 1.243, 16.485], [8.277, 6.476, 15.746], [5.768, 6.83, 17.952], [4.108, 9.45, 14.19], [1.838, 4.939, 15.946], [5.005, 0.127, 11.366], [2.988, 9.991, 18.057], [0.658, 4.293, 17.761], [1.079, 8.691, 16.212]]}, "structure_after_r2SCAN": {"cell_angstrom": [10.5, 10.5, 29.0], "elements": "O O O O Si O Si O O O O O Si O O Si Si Si O Si Si O O O Si O Si O O Si O O O Si O O O O O Si Si O O Si O O O O O Si Si O O O O O O Si Si O Si O O O Si Si O O Si O O Si O O Hf Hf O O O O O O O O O Hf Hf O Hf O Hf Hf Hf Hf O O Hf O Hf O O O O O O O O Hf Hf O Hf Hf Hf O O O Hf O O O O O O Hf O Hf O O O O O O Hf Hf O O O Hf O O O O Hf Hf La Rb Rb La O La O O O O O O La La O O O La", "tags": "101100001101111010111001000011101101111100010001011101000000111001010010112112121122211212111222212212111212222211222221211211111212212111122212111111111111111111", "positions_angstrom": [[3.171, 8.177, 9.957], [8.443, 6.073, 7.632], [8.764, 5.929, 13.098], [8.977, 1.484, 14.757], [9.724, 2.888, 8.113], [2.887, 0.908, 7.818], [4.263, 3.494, 6.785], [10.034, 6.24, 5.622], [0.749, 9.253, 9.931], [2.489, 9.965, 11.763], [4.219, 4.968, 6.119], [8.855, 6.043, 10.411], [3.744, 1.727, 8.901], [4.584, 6.026, 10.597], [2.832, 5.501, 12.533], [7.697, 0.242, 5.643], [3.51, 0.76, 11.628], [8.454, 5.959, 5.999], [6.924, 1.815, 10.783], [4.47, 5.814, 12.28], [9.439, 5.789, 14.653], [3.634, 6.554, 7.98], [2.22, 6.694, 5.816], [3.53, 1.513, 12.98], [1.938, 1.7, 6.731], [7.77, 4.581, 5.408], [6.352, 8.117, 5.902], [4.83, 7.526, 5.758], [7.5, 4.11, 9.309], [6.028, 0.59, 10.21], [8.677, 3.643, 11.577], [3.028, 2.708, 6.029], [8.916, 8.764, 8.759], [8.666, 5.247, 8.998], [8.655, 2.882, 6.926], [9.123, 2.056, 9.396], [10.285, 9.697, 14.242], [4.866, 7.193, 13.028], [3.054, 1.658, 10.35], [8.018, 2.887, 10.294], [7.491, 9.409, 8.286], [9.236, 10.458, 5.199], [0.541, 7.594, 7.717], [1.958, 8.729, 10.874], [6.641, 9.567, 5.17], [3.904, 3.24, 8.378], [10.012, 4.357, 8.748], [6.896, 9.831, 9.726], [6.643, 8.289, 7.485], [3.447, 6.597, 9.584], [9.242, 5.167, 11.766], [8.495, 9.745, 16.1], [7.672, 0.173, 7.277], [1.349, 7.555, 11.811], [0.144, 10.117, 7.484], [0.609, 8.67, 5.315], [5.844, 3.1, 6.614], [0.024, 8.908, 8.565], [0.727, 7.261, 6.116], [7.322, 1.73, 5.091], [1.631, 5.95, 11.575], [5.216, 4.604, 12.979], [2.068, 5.82, 10.005], [1.306, 0.767, 5.559], [0.179, 10.134, 5.854], [9.66, 0.148, 15.37], [0.671, 2.4, 7.532], [0.354, 5.017, 11.85], [3.73, 6.478, 6.383], [7.495, 7.1, 5.356], [5.221, 1.09, 8.912], [7.357, 3.101, 5.997], [7.763, 5.173, 19.749], [1.659, 1.302, 18.924], [7.414, 6.767, 23.232], [0.941, 3.231, 19.347], [7.812, 8.208, 19.482], [8.562, 1.517, 23.66], [2.108, 8.435, 20.086], [8.888, 3.268, 21.847], [3.53, 2.738, 17.842], [0.582, 7.098, 18.039], [3.312, 5.013, 23.657], [0.915, 3.264, 21.654], [0.876, 8.516, 23.612], [5.254, 1.646, 18.119], [2.352, 1.168, 16.642], [8.564, 8.515, 23.66], [7.866, 3.091, 19.634], [6.163, 3.269, 21.647], [8.289, 2.975, 15.9], [6.598, 10.271, 15.956], [1.707, 6.53, 19.587], [7.415, 3.267, 23.233], [3.318, 8.52, 23.656], [6.122, 8.518, 23.601], [4.754, 8.519, 22.126], [5.59, 8.484, 15.756], [10.006, 8.517, 22.138], [3.317, 1.517, 23.656], [2.4, 10.238, 15.19], [3.634, 3.267, 21.839], [2.362, 2.661, 15.311], [3.187, 7.649, 15.804], [0.364, 6.537, 14.778], [3.638, 6.768, 21.847], [6.823, 1.695, 16.586], [4.754, 1.519, 22.126], [7.418, -0.234, 23.233], [0.873, 1.518, 23.614], [10.005, 1.518, 22.139], [2.167, 3.266, 23.237], [6.666, 9.791, 19.667], [6.004, 0.18, 14.134], [8.887, 6.77, 21.842], [6.117, 5.018, 23.604], [2.167, 6.767, 23.237], [6.164, 6.766, 21.645], [0.916, 6.77, 21.653], [0.301, 0.535, 16.484], [3.637, -0.23, 21.84], [4.96, 5.305, 20.091], [8.565, 3.521, 17.803], [2.172, -0.234, 23.238], [5.936, 3.462, 18.566], [4.3, 8.144, 17.422], [4.44, 0.928, 19.885], [9.736, 2.157, 19.951], [7.082, 1.249, 19.397], [0.87, 5.021, 23.605], [4.266, 4.738, 16.146], [8.56, 5.02, 23.656], [4.751, 5.016, 22.128], [4.217, 4.623, 18.326], [6.121, 1.52, 23.6], [5.095, 8.459, 19.965], [10.474, 5.102, 19.983], [6.417, 6.631, 19.631], [5.802, 9.907, 17.883], [8.89, -0.233, 21.847], [0.916, -0.234, 21.657], [6.165, -0.234, 21.647], [2.646, -0.204, 19.762], [10.001, 5.02, 22.132], [9.237, 5.813, 17.996], [0.708, 1.976, 13.153], [8.177, 8.91, 12.69], [5.929, 6.059, 15.165], [9.757, 4.23, 14.986], [4.871, 2.625, 14.629], [6.88, 3.918, 15.018], [3.254, 6.562, 18.22], [2.51, 4.564, 19.579], [4.436, 0.94, 16.293], [8.336, 6.382, 15.667], [5.781, 6.561, 17.721], [4.069, 9.299, 14.072], [1.892, 4.833, 15.822], [4.968, 0.078, 11.3], [2.975, 9.704, 17.862], [0.694, 4.047, 17.56], [1.033, 8.538, 16.05]]}, "run_times": ["melt and quench of 2 cells with the learned potential PET-MAD, 64 runs (162 atoms): 1,971 to 5,144 s each on 4 vCPUs (AMD EPYC, Intel Xeon).", "r²SCAN relaxation, 126 runs (162 atoms): 99 to 1,410 s each on 16 vCPUs (AMD EPYC, Intel Xeon).", "HSE06 single point, 4 runs (162 atoms): 381 to 1,614 s each on 16 vCPUs (AMD EPYC, Intel Xeon)."]}